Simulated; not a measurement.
{"formula": "Sr2AlNbO6", "space_group": "Fm-3m", "property": "the electronic and static permittivities, Born charges and optical vibrations at Γ", "method": {"name": "the dielectric response, starting from the crystal as relaxed in r²SCANh", "program": "our DFT code", "run_in": "r²SCANh", "as_run": ["Our DFT code calculated the response to a field and the vibrations at Γ by perturbation theory in r²SCANh, for the relaxed crystal."], "by_quantity": ["birefringence: r²SCANh, of the electrons alone, at long wavelengths; in size", "refractive index: r²SCANh, of the electrons alone, at long wavelengths"], "in_general": "Perturbation theory gives the electronic permittivity and, except in most magnets, the Born charges. Where it can't take the ground state's functional, another stands in. Harmonic vibrations give the ions' part. Against measurements, r²SCAN's electronic permittivity was typically 5% off (HSE06's 2%), at worst 31% high or 66% low, and the top frequency 3%. Across 120 crystals, r²SCAN's static permittivity was typically 4% off below 20, and 21% above. Our DFT code gives the electrons' response and force constants. A repeat uses VASP. Our own scripts take slopes where runs give only forces or Berry phases, impose symmetry and sum rules, find the modes, and apply Gonze and Lee's formulas."}, "notes": ["Our DFT code calculated the response to a field and the vibrations at Γ by perturbation theory in r²SCANh, for the relaxed crystal."], "structure": {"cell": {"a": 7.768}, "sites": [["Sr", "8c", 0.25, 0.25, 0.25], ["Al", "4a", 0, 0, 0], ["Nb", "4b", 0.5, 0.5, 0.5], ["O", "24e", 0.2457, 0, 0]], "relaxed_in": "r²SCANh", "starting_structure": "a calculated one from the Materials Cloud three-dimensional crystals database, as copied in the data set Massive Atomic Diversity"}, "values": {"electronic_permittivity": 4.06, "static_permittivity": 25.0, "refractive_index": 2.014, "birefringence": 0, "lowest_optical_vibration_at_Γ_in_cm⁻¹": 55, "highest_vibration_at_Γ_without_the_longitudinal_shift_in_cm⁻¹": 864, "highest_vibration_at_Γ_with_the_longitudinal_shift_in_cm⁻¹": 864}, "notes_on_the_results": {"notes": ["Electronic permittivity ε∞, with the ions held: 4.06. Well below the gap and above the vibrations, the mean gives a refractive index of 2.014.", "Born charges in e, as means over directions: Sr +2.54, Al +4.06, Nb +6.25, O −2.56 (principal values −3.86, −1.92 and −1.92).", "Static permittivity, with the ions free and the cell held: 25.0. Of the 20.9 that the ions add to the mean, 9.65 comes from the vibration at 309 cm⁻¹ (kinetic energy 47% O and 44% Nb) and 9.63 from that at 155 cm⁻¹ (54% Sr, 30% O and 13% Nb). The polar vibrations' mean frequency, weighted by what each adds and taken over inverse squares, is 203 cm⁻¹.", "Optical vibrations at Γ, without the longitudinal shift, in cm⁻¹: 55 (×3), 144 (×3), 155* (×3), 291 (×3), 309* (×3), 443* (×3), 470 (×3), 557 (×2), 643* (×3), 864. Those marked * are infrared-active. The lowest one's kinetic energy is 100% O, and the highest one's 100% O. With the field that a long polar wave brings, the polar vibrations reach 794 cm⁻¹ at most, so the highest frequency is still the 864 of one that isn't polar."]}, "run_times": {"this_calculation": ["Our DFT code, r²SCANh DFPT Γ-point phonons with their ground state (10 atoms, 5×5×5 k-mesh): 3.7 min on 16 vCPUs (AMD EPYC).", "Our DFT code, r²SCANh single point (10 atoms, 3×3×3 k-mesh): 5 s on 16 vCPUs (AMD EPYC).", "Our DFT code, r²SCANh DFPT permittivity and Born charges with their ground state, 2 runs (10 atoms): 25 s (3×3×3 k-mesh) and 36 s (5×5×5 k-mesh) on 16 vCPUs (AMD EPYC).", "Together these used 77 vCPU-minutes."]}}